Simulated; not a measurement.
{"formula": "Fr2EuH4", "space_group": "I4/mmm", "property": "Mössbauer parameters", "of": {"nucleus": "151Eu"}, "method": {"name": "r²SCAN+rVV10", "program": "our DFT code", "known_error": "In our tests its isomer shifts missed 26 measured ones by 1.3 mm/s on average, of a range of 14."}, "notes": ["The parameters are for atoms at rest. Velocities are for the γ ray of 21.54 keV. The coupling is eQVzz, for the ground level's tabulated quadrupole moment Q of +903 mb (Stone, IAEA, INDC(NDS)-0833, 2021).", "The isomer shift is against EuF₃, from the density at the nucleus by a straight line that is fitted to the measured shifts of 26 sites. It spreads the shifts of Eu(II) about half as widely again as they are measured. For Eu(III) it has held only in oxides and a fluoride. Beside Cl and Br, r²SCAN left that ion partly divalent, and its shift 4 mm/s too low. We haven't compared this nucleus's calculated couplings with measured ones.", "Spin–orbit coupling is left out, which can move the gradients at and beside Eu. In our tests it moved some heavy elements' by next to nothing, and Bi's in Bi₂Se₃ by over half.", "The gradients are those of the magnetic state, whose order, uneven filling of the orbitals or slight distortion can give a site a gradient or an asymmetry that the structure's symmetry forbids.", "The remaining notes are on the crystal's structure and ground state.", "Nearly all the compounds of Fr from which the hull is built are copies of like elements' compounds, so a missing competing phase is likelier than usual.", "r²SCAN can make the volume of a compound of divalent Eu 5% too small.", "r²SCAN puts europium's filled 4f states too high, so the real gap may be much wider than r²SCAN's.", "The ground state's two gaps alone don't show whether spin–orbit coupling has inverted the bands.", "With spin–orbit coupling a gap in r²SCAN+rVV10 is usually too narrow, unless the bands are inverted, so it needn't be nearer the real one than the gap without.", "r²SCAN+rVV10 can choose the wrong magnetic order, or give one to a crystal that really has none."], "structure": {"cell": {"a": 4.732, "c": 15.841}, "sites": [["Fr", "4e", 0, 0, 0.35], ["Eu", "2a", 0, 0, 0], ["H", "4c", 0, 0.5, 0], ["H", "4e", 0, 0, 0.1519]], "relaxed_in": "r²SCAN+rVV10", "starting_structure": "a guess, made by putting other elements into another crystal's structure, with its cell estimated from like compounds, by learned potentials and a fit to DFT's volumes"}, "values": {"sites": {"Eu": {"isomer_shift_mm_per_s": -10.3, "quadrupole_coupling_mm_per_s": -1.87, "Vzz_1e21_V_per_m2": -1.49, "asymmetry": 0.0, "Vzz_axis": "along c (towards a neighbouring H)"}}}, "ground_state": {"method": "r²SCAN+rVV10", "program": "our DFT code", "energy_above_hull_meV_per_atom": 46, "magnetic_order": "antiferromagnetic"}, "repeats": [{"of": "a Mössbauer calculation", "report": ["Mössbauer parameters of ¹⁵¹Eu, by VASP in r²SCAN+rVV10, for the crystal at rest. Every atom is held where it was in our DFT code's calculation of the quadrupole splitting.", "Eu: quadrupole coupling eQVzz −1.82 mm/s, from Vzz = −1.45 along c (towards a neighbouring H) and η = 0.00.", "Vzz is in 10²¹ V/m², and the coupling is for Q = +903 mb, which is the ground level's.", "Spin–orbit coupling is left out, which can move the gradients at and beside Eu.", "The isomer shift couldn't be repeated. Our PAW files for ABINIT, which repeats isomer shifts, lack Fr.", "The number of sites follows from the structure, which the repeat holds, so it isn't checked."]}], "notes_on_the_results": {"notes": ["No hyperfine field is given, since in our tests at Eu and Gd its contact part was 3 to 8 times the whole measured field."]}, "run_times": {"this_property": ["Our DFT code, r²SCAN+rVV10 single point with electric field gradients (14 atoms, 128 k-points, spin-polarised): 30 s on 16 vCPUs (Intel Xeon)."]}}